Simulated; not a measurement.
{"formula": "SrNiPdAs2", "space_group": "P4/nmm", "property": "orbital make-up of the electronic states", "method": {"name": "r²SCAN, with Löwdin's projections of the states", "program": "our DFT code", "known_error": "In our tests on 61 crystals, our DFT code and VASP agreed within 0.05 eV on a centre and 1 point on a share nine times in ten, but another choice of orbitals often changes a share by 10 to 60% of itself, and typically moves a centre by 0.1 eV, or by 0.3 for an early metal's d and 0.7 for a metal's p."}, "notes": ["Our DFT code projects the states on free atoms' orbitals, made orthogonal by Löwdin's method, and our own script averages over energy, so counts and shares are approximate.", "A shell's centre is the mean energy of the middle 80% of its filled states, over all its element's atoms, and its marks are the means around their 10% and 90% points. Its count includes its share of the bonds, so a formally empty shell has one too.", "Energies are from the Fermi level, and states are counted down to −12 eV, or −17 for As 4s and As 4p. A shell may have gaps between its marks, so its centre is a mean and needn't be a level. Weight in a distant band can pull a mark far out, and the centre too.", "Densities of states are of both spins, and are converged to about 5%, except beside narrow peaks and in dips. Those at the Fermi level are averaged over about 0.1 eV, so beside a steep edge they take in its tail.", "The rest of the states lies in shells that aren't named, such as most elements' outer s, or in no orbital, as between the atoms. Most metals' empty p shells aren't projected on, so their neighbours' counts and shares take in part of that weight.", "The empty d shell of Sr is projected on for the shares, and not for the counts.", "The d shell of Sr is wide enough to take in part of the neighbours' states, so its weight at the Fermi level can be too high."], "structure": {"origin_choice": 2, "cell": {"a": 4.329, "c": 10.017}, "sites": [["Sr", "2c", 0.25, 0.25, 0.2435], ["Ni", "2a", 0.75, 0.25, 0], ["Pd", "2c", 0.25, 0.25, 0.6326], ["As", "2b", 0.75, 0.25, 0.5], ["As", "2c", 0.25, 0.25, 0.889]], "relaxed_in": "r²SCAN", "starting_structure": "a calculated one from the Open Quantum Materials Database"}, "values": {"filled_shells": {"Ni 3d": {"electrons_per_atom": 9.0, "centre_eV": -1.75, "lower_mark_eV": -3.4, "upper_mark_eV": -0.6}, "Pd 4d": {"electrons_per_atom": 9.3, "centre_eV": -3.57, "lower_mark_eV": -5.3, "upper_mark_eV": -1.7}, "As 4s": {"electrons_per_atom": 1.7, "centre_eV": -11.43, "lower_mark_eV": -12.7, "upper_mark_eV": -5.6}, "As 4p": {"electrons_per_atom": 3.9, "centre_eV": -3.74, "lower_mark_eV": -5.8, "upper_mark_eV": -0.7}}, "states_at_the_fermi_level_per_eV_per_atom": 0.56, "mean_states_per_eV_per_atom_in_ranges_from_the_fermi_level": {"−1.5 to 0 eV": 0.82, "−0.3 to 0 eV": 0.57, "0 to 0.3 eV": 0.47, "0 to 1.5 eV": 0.36}, "shares_at_the_fermi_level_percent": {"As 4p": 35, "Ni 3d": 33, "Sr 4d": 13, "Pd 4d": 10, "As 4s": 3, "the rest": 6}, "states_at_the_fermi_level_per_eV_per_atom_of_its_element": {"Sr 4d": 0.37, "Ni 3d": 0.93, "Pd 4d": 0.28, "As 4s": 0.046, "As 4p": 0.49}}, "ground_state": {"method": "r²SCAN", "program": "our DFT code", "energy_above_hull_meV_per_atom": 58, "magnetic_order": "none"}, "notes_on_the_results": {"notes": ["Within 1.5 eV of the Fermi level the density of states, per eV and atom and averaged over about 0.1 eV, is highest (1.86) at the lower end of that range. Within 1.5 eV of the Fermi level it is lowest (0.19) at the upper end of that range."]}, "run_times": {"this_property": ["Our DFT code, r²SCAN single point with density of states, 2 runs (10 atoms, 256 k-points, 1,575-point k-mesh for the density of states): 27 to 33 s each on 16 vCPUs (Intel Xeon).", "Of these, the runs added for the analysis of the shells (methods run: r²SCAN) used 7.2 vCPU-minutes.", "Of these, the runs added for the analysis of the Fermi level (methods run: r²SCAN) used 8.8 vCPU-minutes.", "A calculation may also rest on runs that weren't added for it."]}}